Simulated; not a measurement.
{"series": "Cl–H pairs in conductors", "what_changes": "the host", "about": "These values are gathered from the members' own records, and the series may have further members that aren't given here. A pair of members is compared in the methods that have both. The methods disagree on it if two put it in opposite orders, each by more than any stated margin, and it's otherwise too close to tell if one is within that margin. Signs are counted likewise. A percentage is null where the mean size is within the margin. Agreement between methods doesn't show that they're right.", "quantities": [{"quantity": "the greatest binding energy among the forms calculated, positive where the two attract, in eV", "methods_and_checks": ["Plane-wave PAW DFT in VASP 6.6.1, at 0 K and with no zero-point energy, in one periodic supercell of the ideal crystal. The learned potential PET-MAD proposed starts, and r²SCAN relaxed them. PBEsol and RPBE are single points on those structures, scaled to each one's own volume, and might themselves prefer others. All three share r²SCAN's corrections for a denser k-mesh and for elastic images. Against five measured pairs of substitutional metals in Cu and Ag, r²SCAN's mean error is 0.03 eV (29%), and it missed our mark on their differences, so close members may be out of order. It binds six measured pairs with interstitial guests in Nb and Ta 8 to 80% too weakly, which met our mark for two interstitials, and missed it for an interstitial with a substitutional guest. Compounds haven't been checked. In three tests in Al and Cu, a larger cell moved r²SCAN's values by 0.001 to 0.08 eV (2 to 60%)."], "members": [{"member": "Cu, with Cl (in place of Cu) and H (between the sites)", "note": "r²SCAN's are 2.46 Å apart.", "r²SCAN": 0.099, "PBEsol": 0.041, "RPBE": 0.077}, {"member": "Mo, with Cl (in place of Mo) and H (between the sites)", "note": "r²SCAN's are 2.20 Å apart.", "r²SCAN": 0.663, "PBEsol": 0.576, "RPBE": 0.557}, {"member": "Ru, with Cl (off-centre in a vacancy of Ru) and H (between the sites)", "note": "r²SCAN's are 2.37 Å apart. Its own record lists doubts.", "r²SCAN": 0.326, "PBEsol": 0.303, "RPBE": 0.287}], "agreement": {"margin": 0.02, "all methods": {"on_each_member's_sign": {"agree": 3, "disagree": 0}, "on_each_pair's_order": {"agree": 3, "disagree": 0}}, "PBEsol against r²SCAN": {"on_each_member's_sign": {"agree": 3, "disagree": 0}, "on_each_pair's_order": {"agree": 3, "disagree": 0}, "mean_difference": -0.056, "mean_absolute_difference_as_percent_of_the_mean_size": 15.4, "mean_absolute_difference_in_changes_between_members_as_percent_of_their_mean_size": 11.3}, "RPBE against r²SCAN": {"on_each_member's_sign": {"agree": 3, "disagree": 0}, "on_each_pair's_order": {"agree": 3, "disagree": 0}, "mean_difference": -0.0557, "mean_absolute_difference_as_percent_of_the_mean_size": 15.3, "mean_absolute_difference_in_changes_between_members_as_percent_of_their_mean_size": 14.9}}}, {"quantity": "the binding energy of the closest form calculated (r²SCAN's lowest of any within 0.15 Å of the least distance), positive where the two attract, in eV", "methods_and_checks": ["Plane-wave PAW DFT in VASP 6.6.1, at 0 K and with no zero-point energy, in one periodic supercell of the ideal crystal. The learned potential PET-MAD proposed starts, and r²SCAN relaxed them. PBEsol and RPBE are single points on those structures, scaled to each one's own volume, and might themselves prefer others. All three share r²SCAN's corrections for a denser k-mesh and for elastic images. Against five measured pairs of substitutional metals in Cu and Ag, r²SCAN's mean error is 0.03 eV (29%), and it missed our mark on their differences, so close members may be out of order. It binds six measured pairs with interstitial guests in Nb and Ta 8 to 80% too weakly, which met our mark for two interstitials, and missed it for an interstitial with a substitutional guest. Compounds haven't been checked. In three tests in Al and Cu, a larger cell moved r²SCAN's values by 0.001 to 0.08 eV (2 to 60%)."], "members": [{"member": "Cu, with Cl (in place of Cu) and H (between the sites)", "note": "r²SCAN's are 2.46 Å apart.", "r²SCAN": 0.099, "PBEsol": 0.041, "RPBE": 0.077}, {"member": "Mo, with Cl (in place of Mo) and H (between the sites)", "note": "r²SCAN's are 2.20 Å apart.", "r²SCAN": 0.663, "PBEsol": 0.576, "RPBE": 0.557}, {"member": "Ru, with Cl (off-centre in a vacancy of Ru) and H (between the sites)", "note": "r²SCAN's are 2.13 Å apart. Its own record lists doubts.", "r²SCAN": 0.247, "PBEsol": 0.179, "RPBE": 0.205}], "agreement": {"margin": 0.02, "all methods": {"on_each_member's_sign": {"agree": 3, "disagree": 0}, "on_each_pair's_order": {"agree": 3, "disagree": 0}}, "PBEsol against r²SCAN": {"on_each_member's_sign": {"agree": 3, "disagree": 0}, "on_each_pair's_order": {"agree": 3, "disagree": 0}, "mean_difference": -0.071, "mean_absolute_difference_as_percent_of_the_mean_size": 21.1, "mean_absolute_difference_in_changes_between_members_as_percent_of_their_mean_size": 5.1}, "RPBE against r²SCAN": {"on_each_member's_sign": {"agree": 3, "disagree": 0}, "on_each_pair's_order": {"agree": 3, "disagree": 0}, "mean_difference": -0.0567, "mean_absolute_difference_as_percent_of_the_mean_size": 16.8, "mean_absolute_difference_in_changes_between_members_as_percent_of_their_mean_size": 14.9}}}]}